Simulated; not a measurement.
{"formula": "La4Bi3", "space_group": "I-43d", "property": "phonon-limited electrical resistivity", "method": {"name": "An attempt at harmonic phonons and their coupling to each spin's electrons by linear response in PBEsol, without spin–orbit coupling", "program": "dft", "known_error": "It leaves out magnons and disorder of the spins, and in our tests it gave 0.24 to 0.79 times the measured resistivities of seven magnets that are ordered at 300 K, and Fe's current a polarisation of 21%, against 77% measured in a film (arXiv:2412.20531)."}, "notes": ["It's in PBEsol since we don't run r²SCAN's linear response on magnets."], "caution": "The crystal's structure or ground state is in some doubt; see the notes after the results.", "structure": {"cell": {"a": 9.86}, "sites": [["La", "16c", 0.0707, 0.0707, 0.0707], ["Bi", "12a", 0.375, 0, 0.25]], "relaxed_in": "r²SCAN+rVV10", "starting_structure": "a calculated one from the Materials Project"}, "values": {"resistivity_300K_microohm_cm": null}, "ground_state": {"method": "r²SCAN+rVV10", "program": "dft", "energy_above_hull_meV_per_atom": 16, "magnetic_order": "ferromagnetic"}, "notes_on_the_results": {"notes": ["No value is given. PBEsol loses its moments, so the response would be of another state than the ground state's. Either state may be the real one.", "The remaining notes are on the crystal's structure and ground state.", "DFT often gives a metal weak moments that the real one lacks, so this one's may not be real."]}, "run_times": {"this_property": ["PBEsol single point (14 atoms, 3×3×3 k-mesh, spin-polarised): 25 s on 4 vCPUs (Intel Xeon 6975P-C).", "PBEsol relaxation (14 atoms, 5×5×5 k-mesh, 5 steps): 17 s on 4 vCPUs (AMD EPYC).", "PBEsol single point, 2 runs (14 atoms, 6×6×6 k-mesh): 17 s and 32 s (spin-polarised) on 4 vCPUs (AMD EPYC).", "Together these used 6.1 vCPU-minutes."]}}